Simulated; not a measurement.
{"material": "amorphous Ge₃₇Te₃₄Se₂₉", "family": "selector and phase-change alloys", "design": {"base": "Se", "second": "Ge", "second_percent": 37, "third": "Te", "third_percent": 34, "fourth": null, "fourth_percent": 0}, "nominal_atomic_percent": {"Ge": 37.0, "Se": 29.0, "Te": 34.0}, "method": "One cell of this glass, which learned potentials quenched from the melt and DFT then relaxed. One cell's values scatter about the glass's. The melts were cooled under a load, which was chosen to bring six trial glasses near their measured densities. So fast a quench leaves more disorder than a real glass has, and the composition may really crystallise or unmix. VASP then calculated the cells in r²SCAN+rVV10 at one k-point, without spin. A cell counts as relaxed if no force is over 0.15 eV/Å. A learned potential proposes how the ions follow a strain or a field, and directions in which it slides are pinned. That can leave one cell's modulus a fifth too high. The moduli are Voigt's averages, an upper bound. Neighbours are counted within 0.4 Å of the sum of their covalent radii but not across four-membered rings, and their means are over the atoms. The mean bond length averages each kind of bond's median. The formation energy is from the elements' crystals and molecules, whose runs had their own cutoff and k-meshes, with no correction. The electrons' responses are plain r²SCAN's. The spectrum is of independent electrons on a finer mesh, with the empty bands raised by HSE06's shift. Tauc's line is fitted where α is 100,000 to 400,000 per cm. The index is at 1550 nm, from that spectrum alone. The index leaves out the defects' absorption, below the Tauc gap or under 0.25 eV in r²SCAN. A nearly gapless cell's index can be a fifth from the others'.", "check_against_measurements": {"summary": "Against measurements on chalcogenide films and glasses, this method's mean error, and its root-mean-square error in a change, were: density 3% low and 4% (32 cases, and 1 with no value); Young's modulus 14% low and 20% (32 cases); index 7% high and 11% (18 cases); dielectric constant κ 4% high and 24% (8 cases, and 2 with no value); Tauc gap 22% low and 29% (27 cases). Over amorphous materials of all sorts, they were 1% high and 2% for 50 bond lengths, and 1% high and 13% for 53 coordination numbers. Between like materials the Tauc gap did no better than predicting no change. There were too few cases to judge dielectric constant κ. No formation energy or thermal conductivity was compared.", "properties": {"density": {"bar": "met", "least_change_taken_as_resolved": "10%"}, "Young's modulus": {"bar": "missed, with an error in a change of 20%, against a bar of 13% and 44% for predicting no change", "least_change_taken_as_resolved": "22%"}, "refractive index": {"bar": "missed, with an error in a change of 11%, against a bar of 3.5% and 22% for predicting no change", "least_change_taken_as_resolved": "13%"}, "mean bond length": {"bar": "missed, with an error in a change of 2.7% among films, against a bar of 2% and 22% for predicting no change", "least_change_taken_as_resolved": "4%"}, "mean coordination number": {"bar": "missed, with an error in a change of 13% (15% among films), against a bar of 10% and 69% for predicting no change", "least_change_taken_as_resolved": "17%"}}, "failed": {"Tauc gap, between like materials": "an error in a change of 29%, against a bar of 9% and 24% for predicting no change"}}, "atoms_in_the_cell": {"Ge": 37, "Se": 29, "Te": 34}, "density_g_per_cm3": 4.75, "youngs_modulus_gpa": 19.603, "mean_coordination": 2.7, "mean_bond_length_angstrom": 2.519, "formation_energy_ev_per_atom": -0.067, "bulk_modulus_gpa": 14.166, "shear_modulus_gpa": 7.722, "failures": [], "structure_from_the_learned_potential": {"cubic_cell_side_angstrom": 14.771, "positions_angstrom": {"Ge": [[11.155, 6.946, 3.24], [9.979, 12.738, 0.015], [11.279, 4.682, 0.635], [12.679, 14.641, 0.44], [6.244, 11.162, 14.616], [2.666, 7.147, 11.405], [5.753, 1.965, 4.002], [3.89, 7.323, 14.646], [1.07, 2.557, 4.792], [1.029, 6.403, 8.205], [3.283, 14.623, 1.966], [3.625, 5.662, 2.903], [4.714, 4.151, 4.604], [8.083, 8.679, 4.474], [8.58, 6.362, 10.101], [3.99, 10.699, 0.936], [4.093, 1.338, 12.229], [7.674, 11.336, 7.02], [10.414, 3.982, 12.043], [14.342, 5.303, 2.539], [10.249, 9.494, 9.784], [12.177, 1.982, 14.014], [0.283, 14.253, 3.208], [11.261, 12.55, 7.908], [12.27, 6.204, 8.49], [1.565, 5.638, 5.972], [3.411, 13.223, 10.811], [0.743, 8.868, 14.16], [13.445, 14.535, 6.221], [0.205, 13.018, 8.956], [8.177, 3.088, 6.005], [3.564, 4.813, 12.225], [6.869, 3.598, 11.536], [10.904, 14.014, 11.807], [7.903, 11.492, 3.417], [8.213, 9.952, 12.503], [13.972, 12.126, 5.728]], "Se": [[11.231, 14.761, 7.011], [7.434, 9.074, 14.574], [1.924, 10.932, 14.542], [4.547, 8.535, 1.773], [13.417, 0.968, 4.167], [13.928, 7.877, 8.113], [5.29, 1.266, 1.839], [14.26, 4.952, 5.047], [9.608, 9.833, 3.067], [8.554, 9.056, 6.802], [4.979, 4.358, 10.314], [13.329, 4.097, 14.332], [9.958, 2.831, 14.558], [6.14, 2.057, 13.197], [6.15, 10.037, 4.121], [11.788, 4.455, 2.959], [14.492, 11.971, 3.437], [12.805, 12.329, 9.708], [2.314, 0.151, 4.31], [2.663, 7.171, 4.623], [1.06, 13.047, 11.142], [9.216, 14.654, 13.449], [8.42, 12.828, 5.293], [12.524, 13.031, 13.484], [1.588, 6.814, 0.197], [2.262, 2.824, 12.627], [6.817, 11.887, 12.429], [7.833, 8.822, 10.368], [8.115, 2.274, 3.808]], "Te": [[12.358, 1.579, 11.511], [3.136, 3.572, 6.594], [10.922, 14.091, 2.192], [4.54, 8.551, 12.453], [8.035, 5.644, 12.646], [13.135, 9.077, 0.408], [3.863, 12.177, 3.022], [3.827, 13.78, 13.364], [6.987, 1.517, 7.69], [10.724, 10.317, 12.317], [5.203, 0.276, 5.901], [7.951, 6.203, 3.613], [11.194, 6.844, 10.765], [13.114, 3.732, 8.536], [0.364, 8.368, 11.637], [7.368, 12.998, 1.386], [0.694, 4.414, 9.817], [4.848, 4.959, 14.53], [11.792, 10.792, 6.081], [6.698, 5.355, 6.011], [13.705, 8.182, 2.949], [10.726, 3.535, 6.325], [1.192, 11.357, 7.217], [0.357, 0.672, 7.942], [8.961, 12.324, 9.112], [3.27, 7.418, 8.904], [10.589, 6.297, 6.48], [5.021, 11.537, 7.182], [1.999, 3.55, 2.43], [0.518, 0.031, 0.725], [10.121, 6.973, 0.665], [4.137, 0.691, 9.706], [4.24, 10.967, 9.731], [8.87, 2.634, 10.233]]}}, "structure_relaxed_by_dft": {"cubic_cell_side_angstrom": 14.823, "positions_angstrom": {"Ge": [[11.273, 6.864, 2.257], [9.865, 12.636, 14.762], [11.816, 4.463, 0.191], [12.775, 14.404, 0.297], [6.27, 11.109, 14.819], [2.484, 7.148, 11.58], [5.665, 2.144, 3.945], [3.683, 7.354, 0.013], [0.923, 2.46, 4.971], [0.933, 6.421, 8.33], [3.223, 14.513, 2.132], [3.434, 5.52, 2.934], [4.685, 4.298, 4.73], [8.562, 8.961, 4.296], [8.56, 6.304, 10.189], [4.016, 10.7, 1.122], [4.218, 1.33, 12.339], [7.87, 11.489, 7.101], [10.547, 3.693, 11.856], [14.676, 5.603, 2.95], [10.174, 9.464, 9.837], [12.34, 1.61, 13.791], [0.159, 14.304, 3.267], [11.347, 12.624, 8.143], [12.238, 6.252, 8.465], [1.37, 5.547, 6.105], [3.53, 13.244, 10.9], [0.569, 9.056, 14.378], [13.45, 14.602, 6.34], [0.269, 13.086, 9.043], [8.049, 3.361, 5.872], [3.522, 4.824, 12.326], [6.89, 3.653, 11.672], [10.909, 13.747, 11.734], [8.051, 11.793, 3.454], [8.144, 9.851, 12.609], [14.004, 12.194, 5.885]], "Se": [[11.28, 0.023, 7.268], [7.496, 9.034, 14.759], [1.914, 11.019, 0.008], [4.381, 8.487, 1.95], [13.289, 0.903, 4.237], [13.924, 7.935, 8.21], [4.949, 1.386, 1.841], [14.091, 4.818, 5.271], [9.98, 10.444, 3.072], [8.702, 9.187, 6.72], [5.004, 4.438, 10.439], [13.774, 3.536, 14.092], [10.233, 2.704, 14.395], [6.202, 2.135, 13.37], [6.476, 10.064, 3.901], [12.024, 4.538, 2.593], [14.471, 12.018, 3.579], [12.952, 12.381, 9.895], [2.182, 0.116, 4.407], [2.123, 7.028, 4.428], [1.172, 13.113, 11.218], [9.282, 14.578, 13.332], [8.46, 13.088, 5.401], [12.615, 12.785, 13.402], [1.322, 6.937, 0.323], [2.323, 2.754, 12.681], [6.755, 11.787, 12.578], [7.746, 8.768, 10.453], [8.006, 2.501, 3.665]], "Te": [[12.303, 1.245, 11.246], [3.006, 3.512, 6.607], [10.955, 14.0, 2.05], [4.329, 8.614, 12.65], [8.236, 5.565, 12.785], [13.158, 9.94, 0.739], [4.067, 12.184, 3.241], [3.898, 13.828, 13.471], [7.057, 1.563, 7.512], [10.655, 10.176, 12.417], [5.275, 0.318, 5.727], [8.877, 6.544, 3.37], [11.178, 6.879, 10.748], [13.009, 3.761, 8.621], [0.217, 8.492, 11.841], [7.416, 13.163, 1.327], [0.516, 4.453, 9.956], [4.717, 5.011, 14.661], [11.835, 10.852, 6.32], [6.63, 5.568, 5.985], [13.131, 8.58, 3.114], [10.623, 3.683, 6.192], [1.257, 11.454, 7.27], [0.367, 0.699, 8.025], [9.061, 12.404, 9.357], [3.157, 7.442, 9.083], [10.673, 6.428, 6.384], [5.203, 11.792, 7.273], [1.668, 3.494, 2.525], [0.536, 14.634, 0.742], [11.409, 6.961, 14.45], [4.393, 0.637, 9.821], [4.255, 11.0, 9.711], [8.709, 2.529, 10.23]]}}, "run_times": ["melt and quench on a learned NEP in LAMMPS, and an anneal on PET-MAD-S 1.6, 6 runs (100 atoms): 990 to 1,355 s each on 4 vCPUs (AMD EPYC).", "r²SCAN+rVV10 relaxation in VASP, 6 runs (100 atoms): 687 to 1,563 s each on 16 vCPUs (AMD EPYC).", "r²SCAN response to a field in VASP, 4 runs (100 atoms): 2,495 to 4,052 s each on 16 vCPUs (AMD EPYC).", "r²SCAN+rVV10 force constants in VASP, 4 runs (100 atoms): 489 to 977 s each on 16 vCPUs (AMD EPYC).", "r²SCAN+rVV10 elastic constants in VASP, 6 runs (100 atoms): 946 to 1,391 s each on 16 vCPUs (AMD EPYC).", "HSE06 levels in VASP, 4 runs (100 atoms): 191 to 345 s each on 16 vCPUs (AMD EPYC, Intel Xeon).", "r²SCAN optical spectrum in VASP, 4 runs (100 atoms): 418 to 891 s each on 16 vCPUs (AMD EPYC)."]}